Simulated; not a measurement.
{"material": "amorphous Al₈₀Ca₂₀ oxynitride with 41% N", "family": "silicate glasses and oxynitrides", "design": {"base": "Al", "second": "Ca", "second_percent": 20, "third": null, "third_percent": 0, "fourth": null, "fourth_percent": 0, "nitrogen": 41}, "nominal_atomic_percent": {"Al": 37.01, "Ca": 9.25, "N": 22.03, "O": 31.71}, "method": "The learned potential PET-MAD-S 1.6 cooled 6 melts of about 98 atoms (starting temperature 3400 to 4100 K) at 75 to 89 K/ps, with its pressure corrected to DFT's, to 45% of their starting temperature, and then to 300 K in a few ps. r²SCAN+rVV10 then relaxed each glass's atoms and volume at 0 K. Springs kept the hot anions from pairing. So fast a quench leaves more disorder than a real glass has, and the composition may really crystallise or unmix. VASP then calculated the cells in r²SCAN+rVV10 at one k-point, without spin. A learned potential proposes how the ions follow a strain or a field, and directions in which it slides are pinned. That can leave one cell's modulus a fifth too high. The moduli are Voigt's averages, an upper bound. Neighbours are counted within 1.32 times the cation's usual distance to its three nearest anions, and their means are over the cations. The mean bond length averages each kind of bond's median. The formation energy is from the elements' crystals and molecules, with no correction. The electrons' responses are plain r²SCAN's. The spectrum is of independent electrons on a finer mesh, with the empty bands raised by HSE06's shift. Tauc's line is fitted where α is 30,000 to 200,000 per cm, and no gap is given where it ends well below the cells' lowest transitions. The index is at 633 nm, from ε∞ in a finite field, with that spectrum's dispersion.", "check_against_measurements": {"summary": "Against measurements on dense films and bulk glasses of oxides and oxynitrides, this method's mean error, and its root-mean-square error in a change, were: density 1% low and 5% (45 cases); Young's modulus 18% low and 21% (29 cases); index 1% high and 3% (34 cases); dielectric constant κ 3% low and 37% (76 cases); Tauc gap 13% low and 23% (31 cases, and 1 with no value). Over amorphous materials of all sorts, they were 1% high and 2% for 50 bond lengths, and 1% high and 13% for 53 coordination numbers. No formation energy or thermal conductivity was compared.", "properties": {"density": {"bar": "met", "least_change_taken_as_resolved": "12%"}, "Young's modulus": {"bar": "missed, with an error in a change of 21% (23% among films), against a bar of 11% and 64% for predicting no change", "least_change_taken_as_resolved": "26%"}, "refractive index": {"bar": "missed, with an error in a change of 4.1% among films, against a bar of 3.5% and 19% for predicting no change", "least_change_taken_as_resolved": "7%"}, "dielectric constant κ": {"bar": "missed, with an error in a change of 37% (45% among films), against a bar of 15% and 90% for predicting no change", "least_change_taken_as_resolved": "45%"}, "Tauc gap": {"bar": "missed, with an error in a change of 23%, against a bar of 9% and 39% for predicting no change", "least_change_taken_as_resolved": "26%"}, "mean bond length": {"bar": "missed, with an error in a change of 2.7% among films, against a bar of 2% and 22% for predicting no change", "least_change_taken_as_resolved": "4%"}, "mean coordination number": {"bar": "missed, with an error in a change of 13% (15% among films), against a bar of 10% and 69% for predicting no change", "least_change_taken_as_resolved": "17%"}}}, "density_g_per_cm3": {"mean": 3.036, "standard_error": 0.022, "cells": 6}, "youngs_modulus_gpa": {"mean": 154.415, "standard_error": 6.665, "cells": 6}, "refractive_index": {"mean": 1.875, "standard_error": 0.004, "cells": 4}, "static_dielectric_constant": {"mean": 10.615, "standard_error": 0.112, "cells": 4}, "tauc_gap_ev": {"mean": 4.374, "standard_error": 0.044, "cells": 4}, "mean_coordination": {"mean": 4.513, "standard_error": 0.038, "cells": 6}, "mean_bond_length_angstrom": {"mean": 1.999, "standard_error": 0.004, "cells": 6}, "formation_energy_ev_per_atom": {"mean": -2.418, "standard_error": 0.011, "cells": 6}, "neighbours": {"Al": {"N": {"number": 2.037, "median_distance_angstrom": 1.869}, "O": {"number": 2.096, "median_distance_angstrom": 1.805}}, "Ca": {"N": {"number": 1.855, "median_distance_angstrom": 2.512}, "O": {"number": 4.164, "median_distance_angstrom": 2.408}}, "N": {"Al": {"number": 3.415, "median_distance_angstrom": 1.869}, "Ca": {"number": 0.785, "median_distance_angstrom": 2.512}}, "O": {"Al": {"number": 2.444, "median_distance_angstrom": 1.805}, "Ca": {"number": 1.225, "median_distance_angstrom": 2.408}}}, "spectrum": {"note": "Near and below the gap it includes the defect states that so fast a quench leaves.", "photon_energy_ev": [3.4, 3.9, 4.4, 4.9, 5.4, 5.9, 6.4, 6.9, 7.4], "epsilon_2": [0.0, 0.032, 0.09, 0.199, 0.428, 0.703, 1.302, 1.901, 2.357]}, "notes_on_the_results": {"remarks": ["HSE06's highest filled and lowest empty levels at Γ, which may be a defect's, lie 3.74, 3.89, 3.75, 3.64 eV apart in the cells. It puts the six levels on each side of the gap 0.94 eV further apart, on average, than r²SCAN does.", "Tauc's line is fitted to the cells' mean r²SCAN spectrum of independent electrons, raised by that much, where α is 30,000 to 200,000 cm⁻¹. α first reaches 10,000 cm⁻¹ at 4.45 eV and 100,000 cm⁻¹ at 5.95 eV.", "The cells' own indices are 1.869, 1.878, 1.869, 1.885, and those cells' mean density is 3.033 g/cm³."]}, "run_times": ["melt and quench on the learned potential PET-MAD-S 1.6, 5 runs (95 to 102 atoms): 3,062 to 7,076 s each on 4 vCPUs (AMD EPYC, Intel Xeon).", "r²SCAN+rVV10 relaxation in VASP, 6 runs (95 to 102 atoms): 179 to 1,057 s each on 16 vCPUs (AMD EPYC, Intel Xeon).", "r²SCAN response to a field in VASP, 4 runs (95 to 102 atoms): 567 to 929 s each on 16 vCPUs (AMD EPYC, Intel Xeon).", "r²SCAN+rVV10 force constants in VASP, 4 runs (95 to 102 atoms): 423 to 552 s each on 16 vCPUs (AMD EPYC, Intel Xeon).", "r²SCAN+rVV10 elastic constants in VASP, 6 runs (95 to 102 atoms): 570 to 1,006 s each on 16 vCPUs (AMD EPYC, Intel Xeon).", "HSE06 levels in VASP, 4 runs (95 to 102 atoms): 80 to 241 s each on 16 vCPUs (AMD EPYC, Intel Xeon).", "r²SCAN optical spectrum in VASP, 4 runs (95 to 102 atoms): 346 to 671 s each on 16 vCPUs (AMD EPYC, Intel Xeon).", "melt and quench on the learned potential PET-MAD-S 1.6 (with VASP's single points, to correct its pressure) (102 atoms): 5,071 s on 4 vCPUs (AMD EPYC)."]}